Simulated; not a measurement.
{"formula": "ZrRuIrSn", "space_group": "I-4m2", "property": "relaxed structure and formation energy", "method": {"name": "r²SCAN", "program": "our DFT code", "known_error": "On alloys and other crystals with few anions or none in our tests, it missed measured formation enthalpies by 0.05 eV per atom and volumes by 1.5% on average. Its competing phases and elements may have used any of our builds. Put on one zero, their energies agreed within 0.13 meV per atom in nine of ten, but about one magnetic run in fifty ended in another state."}, "notes": ["A learned potential took the relaxation's first steps, and DFT finished it. No distortion of lower symmetry was looked for, except any that an order of spins or orbitals brings, so the crystal may be unstable against one.", "The values with spin–orbit coupling rest on a further run, with no atom moved. All the others leave it out. In our tests on six compounds, our DFT code and VASP differed by 0.01 eV per atom on average in the coupling's effect on the formation energy.", "The hull is built from a list of measured and predicted phases of these elements, in the same method. Most of those were relaxed by a learned potential and then loosely by DFT, which in a few left the potential's cell as it was.", "In our tests the cohesive energies of 22 transition metals missed by 0.4 eV per atom on average, and a compound carries its elements' errors in proportion.", "The states at the Fermi level are averaged over about 0.1 eV.", "Our list of phases has no other structure of this formula, so none was compared.", "r²SCAN puts grey tin, the reference for Sn, about 0.1 eV per atom too far below white tin, the metal (against the real difference in Mehl et al., arXiv:2010.07168). So a metal's formation energy can be about 0.1 eV too high for each Sn atom, as our fit to measured intermetallics also finds, with a wide scatter. That changes its energy above the hull only where elemental Sn is a competing phase."], "values": {"formation_energy_eV_per_atom": -0.633, "energy_above_hull_meV_per_atom": 93, "cohesive_energy_eV_per_atom": 6.23, "band_gap_eV": 0.0, "states_at_fermi_level_per_eV_per_atom": 0.25, "unenhanced_sommerfeld_coefficient_mJ_per_K2_per_mol_of_atoms": 0.59, "density_g_per_cm3": 12.32, "volume_Å3_per_atom": 16.96, "magnetic_order": "none", "formation_energy_with_spin_orbit_eV_per_atom": -0.62, "band_gap_with_spin_orbit_eV": 0.0, "states_at_fermi_level_with_spin_orbit_per_eV_per_atom": 0.26, "dimensions_of_bonding": 3, "is_polar": false, "nearest_neighbours_Å": {"Ru–Sn": 2.82, "Zr–Ir": 2.82, "Zr–Ru": 2.82}, "neighbours": {"Zr": "4 Ru at 2.82 Å, 4 Ir at 2.82 Å and 4 Sn at 3.08 Å [cuboctahedron]", "Ru": "4 Zr at 2.82 Å, 4 Sn at 2.82 Å and 4 Ir at 3.08 Å [cuboctahedron]", "Ir": "4 Zr at 2.82 Å, 4 Sn at 2.82 Å and 4 Ru at 3.08 Å [cuboctahedron]", "Sn": "4 Ru at 2.82 Å, 4 Ir at 2.82 Å and 4 Zr at 3.08 Å [cuboctahedron]"}, "lowest_mixture_of_other_formulas": [{"formula": "Zr2RuIr2Sn2", "space_group": "R3m", "share_of_atoms": 0.404, "formation_energy_eV_per_atom": -0.826, "structure_is_from": "our own calculations"}, {"formula": "Ru2ZrSn", "space_group": "Fm-3m", "share_of_atoms": 0.385, "formation_energy_eV_per_atom": -0.655, "structure_is_from": "the Materials Project"}, {"formula": "ZrIr3", "space_group": "Pm-3m", "share_of_atoms": 0.154, "formation_energy_eV_per_atom": -0.802, "structure_is_from": "the Materials Project"}, {"formula": "IrSn2", "space_group": "Fm-3m", "share_of_atoms": 0.058, "formation_energy_eV_per_atom": -0.298, "structure_is_from": "the Materials Project"}], "energy_above_that_mixture_meV_per_atom": 93}, "structure": {"cell": {"a": 4.361, "c": 7.134}, "sites": [["Zr", "2a", 0, 0, 0], ["Ru", "2c", 0, 0.5, 0.25], ["Ir", "2d", 0, 0.5, 0.75], ["Sn", "2b", 0, 0, 0.5]], "relaxed_in": "r²SCAN", "before_relaxation": {"source": "a calculated one from the Alexandria database", "space_group": "I-4m2", "cell": {"a": 4.385, "c": 7.206}, "sites": [["Zr", "2a", 0, 0, 0], ["Ru", "2c", 0, 0.5, 0.25], ["Ir", "2d", 0, 0.5, 0.75], ["Sn", "2b", 0, 0, 0.5]]}}, "notes_on_the_results": {"notes": ["The formation energy is relative to ω-Zr (lower in r²SCAN than its usual form), hcp Ru, fcc Ir and grey Sn.", "No lower state came from starting with parallel or opposed spins."]}, "run_times": {"relaxation_and_ground_state": ["The learned potential PET-MAD, first guess at the structure, which DFT may not use (4 atoms): 13 s on 4 vCPUs (AMD EPYC).", "Our DFT code, r²SCAN single point, 8 runs: from 11 s (4 atoms, 8×8×8 k-mesh, light settings) to 55 s (8 atoms, 256 k-points, spin-polarised, light settings) on 4 vCPUs (Intel Xeon), summing to 3.4 min.", "Our DFT code, r²SCAN relaxation (4 atoms, 600 k-points, 5 steps): 32 s on 4 vCPUs (Intel Xeon).", "Our DFT code, r²SCAN relaxation (4 atoms, 15×15×15 k-mesh, 4 steps): 22 s on 16 vCPUs (Intel Xeon).", "Our DFT code, r²SCAN single point with band energies (4 atoms, 9×9×9 k-mesh, bands at 307 k-points): 27 s on 4 vCPUs (Intel Xeon).", "Our DFT code, r²SCAN single point with density of states (4 atoms, 2,025 k-points): 34 s on 4 vCPUs (Intel Xeon).", "Our DFT code, r²SCAN+SOC single point with density of states (4 atoms, 2,025 k-points): 23 s on 16 vCPUs (Intel Xeon).", "Together these used 32 vCPU-minutes."]}}